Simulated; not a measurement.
{"material": "amorphous In₀.₈Ta₀.₂O₁.₇ on AlGaAs₂", "family": "amorphous insulators on silicon, germanium and other cubic channels", "design": {"channel": "AlGaAs2", "host": "In", "guest": "Ta", "share": 0.2, "nitrogen": 0}, "what": "one periodic stack of amorphous In₀.₈Ta₀.₂O₁.₇ and AlGaAs₂(001), with two interfaces", "formula": "Al24Ga24In40Ta10As40O97", "method": "A stack is periodic, with two abrupt interfaces on AlGaAs₂(001), and has no native oxide, interlayer, hydrogen or fixed charge. Both of the channel's faces end in Al and Ga. The insulator has just enough extra anions to take the electrons of the faces' cut bonds. The channel is an unstrained, ordered cell of eight atoms, and not a random alloy. The insulator was melted and quenched between the faces by the learned potential PET-MAD, with every mass set to 25 u, under restraints that keep the channel whole, its back bonds free of anions, the anions apart and the film unpolarised. Then r²SCAN relaxed it for up to about eight steps at one k-point, with the channel's inner planes held, and lined up the two sides by the potentials at their atoms. The insulator's edges are medians over 6 cells of the glass alone, which PET-MAD quenched and r²SCAN relaxed. They are from PBE0 with 1/ε∞ of exact exchange, in one snapshot of PET-MAD's zero-point and 300 K vibrations. The channel's edges are HSE06's at r²SCAN's lattice, with the valence edge raised as spin–orbit coupling raises r²SCAN's. The code is our DFT code, but for the channel's lattice and spin–orbit shift and the glass's ε∞, which are VASP's.", "check_against_measurements": {"summary": "This method failed its check, against internal photoemission from one group on 12 channels and photoemission from seven groups on silicon. Between channels, a change in the insulator's conduction edge over the channel's valence edge was 0.68 eV off (root mean square), where 0.5 was allowed and predicting no change gives 0.70. A change of insulator was 0.69 eV off for electrons, against 0.64, and 0.87 for holes, against 0.92. Without silica, both were about twice as far off as predicting no change. Against internal photoemission, the conduction edges of insulators other than silica lay 0.5 eV too low on silicon, on average, and 0.5 eV too high on germanium. Barriers for holes were 0.7 eV too high on average, and Al₂O₃'s and HfO₂'s on silicon 0.9 to 2.3 eV too high. Nine of the alloy channels weren't compared, SiGe among them. The channel's gap, which the barrier for electrons subtracts, is unchecked, as are the density, the permittivity and the bonds.", "properties": {}}, "caveats": ["The potential feels no long-range field, and it sets where the ions near the interface end up, and so the interface's dipole. Melting eight pairs again in r²SCAN moved their mean barriers by up to 0.7 eV, and the standard errors leave that out.", "A stack has a gap if r²SCAN gives it over 0.3 eV at its one k-point. The others are averaged in, and the mean is unsound if they are the majority.", "By our own rule, a cell is partly crystallised if its cations' strongest Bragg peak is over half a perfect crystal's. Glassy ones have 0.15 to 0.4 of it, and some lie between.", "The hybrid's gaps of these glasses can miss those of real films by about 2 eV either way. Silica's is 9.9 eV against a measured 8.9 (Afanas'ev and Stesmans, 2000)."], "this_stack": {"electron_barrier_ev": null, "hole_barrier_ev": null, "r2scan_gap_at_one_k_point_ev": 0.257}, "mean_of_all_stacks": {"electron_barrier_ev": null, "hole_barrier_ev": null, "percent_with_a_gap": 40.0}, "partly_crystallised": false, "strongest_bragg_peak_of_the_cations": 0.243, "mean_atom_of_the_channel_faces": {"bonds_to_insulator_anions": 2.125, "bonds_to_insulator_cations": 0.188, "bonds_along_the_face": 0.0, "share_with_under_four_bonds": 0.0}, "largest_force_left_ev_angstrom": 0.315, "quench_ps": 14.4, "structure_from_learned_potential": {"lattice_angstrom": [[11.347, 0.0, 0.0], [0.0, 11.347, 0.0], [0.0, 0.0, 31.535]], "sites_fractional": [["Al", 0.9314, 0.0013, 0.4717], ["Ga", 0.2478, 0.2613, 0.4463], ["Al", 0.9689, 0.4881, 0.4506], ["Ga", 0.2652, 0.7949, 0.4478], ["Al", 0.4823, 0.9841, 0.4541], ["Ga", 0.7636, 0.2838, 0.4483], ["Al", 0.4618, 0.469, 0.4606], ["Ga", 0.7619, 0.7545, 0.4488], ["As", 0.1165, 0.3836, 0.405], ["As", 0.3807, 0.1294, 0.4064], ["As", 0.1131, 0.8916, 0.4063], ["As", 0.3766, 0.6283, 0.4121], ["As", 0.613, 0.3873, 0.4069], ["As", 0.8732, 0.1266, 0.4078], ["As", 0.6166, 0.8691, 0.4068], ["As", 0.8721, 0.6221, 0.4011], ["Al", 0.9989, 0.2478, 0.3608], ["Ga", 0.2492, 0.0004, 0.3616], ["Al", 0.0055, 0.753, 0.3608], ["Ga", 0.2508, 0.5069, 0.3623], ["Al", 0.5028, 0.252, 0.3606], ["Ga", 0.7464, 0.9993, 0.3623], ["Al", 0.4982, 0.7442, 0.3613], ["Ga", 0.7441, 0.5003, 0.3593], ["As", 0.1246, 0.125, 0.3148], ["As", 0.3754, 0.375, 0.3148], ["As", 0.1246, 0.625, 0.3148], ["As", 0.3754, 0.875, 0.3148], ["As", 0.6246, 0.125, 0.3148], ["As", 0.8754, 0.375, 0.3148], ["As", 0.6246, 0.625, 0.3148], ["As", 0.8754, 0.875, 0.3148], ["Al", 0.0, 0.0, 0.2699], ["Ga", 0.25, 0.25, 0.2699], ["Al", 0.0, 0.5, 0.2699], ["Ga", 0.25, 0.75, 0.2699], ["Al", 0.5, 0.0, 0.2699], ["Ga", 0.75, 0.25, 0.2699], ["Al", 0.5, 0.5, 0.2699], ["Ga", 0.75, 0.75, 0.2699], ["As", 0.1246, 0.375, 0.2249], ["As", 0.3754, 0.125, 0.2249], ["As", 0.1246, 0.875, 0.2249], ["As", 0.3754, 0.625, 0.2249], ["As", 0.6246, 0.375, 0.2249], ["As", 0.8754, 0.125, 0.2249], ["As", 0.6246, 0.875, 0.2249], ["As", 0.8754, 0.625, 0.2249], ["Al", 0.0, 0.25, 0.1799], ["Ga", 0.25, 0.0, 0.1799], ["Al", 0.0, 0.75, 0.1799], ["Ga", 0.25, 0.5, 0.1799], ["Al", 0.5, 0.25, 0.1799], ["Ga", 0.75, 0.0, 0.1799], ["Al", 0.5, 0.75, 0.1799], ["Ga", 0.75, 0.5, 0.1799], ["As", 0.1246, 0.125, 0.1349], ["As", 0.3754, 0.375, 0.1349], ["As", 0.1246, 0.625, 0.1349], ["As", 0.3754, 0.875, 0.1349], ["As", 0.6246, 0.125, 0.1349], ["As", 0.8754, 0.375, 0.1349], ["As", 0.6246, 0.625, 0.1349], ["As", 0.8754, 0.875, 0.1349], ["Al", 0.0059, 0.9969, 0.089], ["Ga", 0.2573, 0.2474, 0.0866], ["Al", 0.0002, 0.5004, 0.0884], ["Ga", 0.2522, 0.7486, 0.0861], ["Al", 0.4976, 0.9995, 0.0895], ["Ga", 0.7457, 0.2591, 0.0895], ["Al", 0.5006, 0.4952, 0.0859], ["Ga", 0.7529, 0.7478, 0.0906], ["As", 0.1268, 0.3792, 0.0426], ["As", 0.393, 0.1277, 0.0405], ["As", 0.1177, 0.8642, 0.0396], ["As", 0.3833, 0.6293, 0.0382], ["As", 0.6188, 0.3636, 0.0397], ["As", 0.8913, 0.1442, 0.0505], ["As", 0.6198, 0.8643, 0.048], ["As", 0.8822, 0.6334, 0.0429], ["Al", 0.0255, 0.2356, 0.9965], ["Ga", 0.2479, 0.0037, 0.0043], ["Al", 0.0053, 0.732, 0.9864], ["Ga", 0.2323, 0.5215, 0.9969], ["Al", 0.556, 0.1951, 0.9773], ["Ga", 0.7609, 0.0033, 0.021], ["Al", 0.5379, 0.729, 0.9909], ["Ga", 0.7408, 0.5148, 0.0049], ["O", 0.7818, 0.8523, 0.888], ["In", 0.1762, 0.8866, 0.8655], ["O", 0.2483, 0.8825, 0.5642], ["In", 0.21, 0.9858, 0.7553], ["O", 0.6089, 0.918, 0.7986], ["O", 0.0864, 0.3883, 0.5381], ["O", 0.2776, 0.9729, 0.9436], ["O", 0.4736, 0.6211, 0.6919], ["O", 0.6773, 0.1262, 0.6479], ["O", 0.4551, 0.7245, 0.5192], ["Ta", 0.2694, 0.289, 0.7135], ["In", 0.5568, 0.4959, 0.7341], ["In", 0.1119, 0.1495, 0.6198], ["O", 0.7408, 0.6114, 0.8711], ["O", 0.2186, 0.6942, 0.6532], ["O", 0.4585, 0.2578, 0.8457], ["O", 0.8889, 0.0059, 0.8064], ["O", 0.5777, 0.0951, 0.7271], ["O", 0.502, 0.8352, 0.8668], ["O", 0.835, 0.3111, 0.6493], ["In", 0.6083, 0.3776, 0.5492], ["In", 0.4294, 0.0024, 0.7004], ["In", 0.724, 0.9799, 0.8417], ["In", 0.9088, 0.3796, 0.9033], ["O", 0.5358, 0.0984, 0.5641], ["O", 0.6283, 0.3319, 0.7572], ["O", 0.363, 0.2714, 0.6556], ["O", 0.1317, 0.0804, 0.8104], ["In", 0.0501, 0.509, 0.7564], ["In", 0.9764, 0.9423, 0.6801], ["O", 0.256, 0.8503, 0.8025], ["O", 0.7452, 0.6815, 0.4989], ["In", 0.516, 0.1967, 0.7819], ["O", 0.5976, 0.0259, 0.4876], ["O", 0.427, 0.3481, 0.5751], ["O", 0.7534, 0.4958, 0.5615], ["In", 0.5558, 0.6601, 0.8552], ["In", 0.6485, 0.9039, 0.7326], ["Ta", 0.9661, 0.306, 0.6927], ["Ta", 0.885, 0.7194, 0.8809], ["O", 0.1174, 0.627, 0.9733], ["O", 0.4114, 0.0127, 0.6337], ["O", 0.6139, 0.5428, 0.8031], ["O", 0.8535, 0.9171, 0.9837], ["O", 0.3895, 0.0432, 0.7868], ["O", 0.8524, 0.9628, 0.6326], ["O", 0.6217, 0.407, 0.6733], ["In", 0.0204, 0.7734, 0.5058], ["Ta", 0.8229, 0.1348, 0.6155], ["In", 0.7922, 0.2994, 0.8022], ["Ta", 0.6822, 0.1156, 0.5272], ["O", 0.949, 0.7443, 0.9342], ["In", 0.6831, 0.2427, 0.6994], ["O", 0.0498, 0.9218, 0.7389], ["O", 0.4963, 0.521, 0.8903], ["O", 0.7487, 0.6535, 0.6469], ["O", 0.9565, 0.2589, 0.8383], ["In", 0.3599, 0.3952, 0.8884], ["O", 0.3483, 0.9863, 0.864], ["O", 0.2347, 0.4928, 0.8523], ["In", 0.2635, 0.6473, 0.8193], ["In", 0.2949, 0.1642, 0.829], ["O", 0.2746, 0.1174, 0.711], ["O", 0.2574, 0.5798, 0.5659], ["O", 0.9997, 0.5896, 0.4909], ["O", 0.8496, 0.111, 0.5019], ["O", 0.006, 0.7949, 0.846], ["O", 0.0095, 0.2664, 0.9414], ["O", 0.4058, 0.7641, 0.6046], ["O", 0.8452, 0.0891, 0.8833], ["O", 0.8209, 0.8546, 0.7249], ["In", 0.0737, 0.64, 0.6226], ["O", 0.4911, 0.8343, 0.9531], ["In", 0.3976, 0.1735, 0.5994], ["O", 0.4661, 0.8546, 0.7468], ["O", 0.9642, 0.1765, 0.5803], ["O", 0.6835, 0.1038, 0.9792], ["O", 0.8771, 0.4635, 0.7959], ["O", 0.3764, 0.4228, 0.711], ["In", 0.9988, 0.2368, 0.5172], ["O", 0.126, 0.282, 0.6662], ["O", 0.2356, 0.1521, 0.5695], ["O", 0.6767, 0.1591, 0.8179], ["In", 0.6157, 0.6487, 0.54], ["O", 0.2836, 0.8804, 0.7014], ["O", 0.0744, 0.0255, 0.8891], ["O", 0.4619, 0.1006, 0.9464], ["O", 0.0486, 0.9625, 0.507], ["O", 0.6087, 0.029, 0.8936], ["O", 0.2325, 0.7228, 0.8804], ["O", 0.7996, 0.749, 0.8145], ["O", 0.9579, 0.5067, 0.6117], ["In", 0.6131, 0.2153, 0.8806], ["O", 0.1568, 0.1762, 0.4858], ["O", 0.3335, 0.2663, 0.7701], ["Ta", 0.7714, 0.5933, 0.7954], ["In", 0.314, 0.6996, 0.7124], ["In", 0.2197, 0.0195, 0.5187], ["In", 0.8564, 0.6728, 0.7006], ["In", 0.651, 0.4747, 0.9198], ["O", 0.752, 0.0208, 0.5719], ["O", 0.3404, 0.3771, 0.4782], ["O", 0.7181, 0.6045, 0.7377], ["O", 0.2434, 0.2471, 0.8841], ["O", 0.8939, 0.366, 0.476], ["O", 0.2073, 0.7413, 0.5004], ["O", 0.3475, 0.9297, 0.4754], ["O", 0.9457, 0.1391, 0.6657], ["Ta", 0.438, 0.8808, 0.8094], ["In", 0.1478, 0.5763, 0.9077], ["O", 0.2638, 0.4638, 0.9421], ["O", 0.6288, 0.6124, 0.9735], ["O", 0.9427, 0.6568, 0.7603], ["O", 0.5637, 0.3064, 0.9363], ["O", 0.883, 0.8555, 0.4679], ["Ta", 0.3223, 0.73, 0.551], ["In", 0.9401, 0.8375, 0.7809], ["O", 0.2071, 0.6118, 0.7575], ["O", 0.7283, 0.2411, 0.5741], ["O", 0.1197, 0.9792, 0.6397], ["O", 0.1347, 0.1247, 0.99], ["O", 0.9646, 0.7592, 0.6569], ["O", 0.7445, 0.351, 0.8716], ["In", 0.2682, 0.8767, 0.6328], ["In", 0.5607, 0.7053, 0.6401], ["In", 0.2694, 0.4079, 0.5405], ["O", 0.9724, 0.5519, 0.8845], ["O", 0.5554, 0.5427, 0.603], ["In", 0.7648, 0.4752, 0.6287], ["O", 0.8591, 0.2555, 0.7363], ["In", 0.9367, 0.5168, 0.5464], ["O", 0.6526, 0.7954, 0.5867], ["In", 0.8331, 0.7954, 0.6051], ["In", 0.1721, 0.1407, 0.9277], ["Ta", 0.9803, 0.0985, 0.844], ["O", 0.5364, 0.499, 0.5073], ["In", 0.5913, 0.9696, 0.6108], ["O", 0.5824, 0.8779, 0.6698], ["In", 0.4509, 0.4341, 0.6437], ["Ta", 0.4437, 0.959, 0.9175], ["O", 0.1119, 0.3423, 0.7385], ["O", 0.8038, 0.4514, 0.9539], ["In", 0.7749, 0.9925, 0.9337], ["O", 0.6604, 0.2639, 0.4966], ["O", 0.9476, 0.4744, 0.6985], ["O", 0.4338, 0.7028, 0.8061], ["O", 0.9699, 0.7192, 0.5677]]}, "structure_after_r2scan": {"lattice_angstrom": [[11.347, 0.0, 0.0], [0.0, 11.347, 0.0], [0.0, 0.0, 31.535]], "sites_fractional": [["Al", 0.9377, 0.9921, 0.4701], ["Ga", 0.2476, 0.2538, 0.4459], ["Al", 0.9717, 0.481, 0.4488], ["Ga", 0.267, 0.7875, 0.4476], ["Al", 0.4831, 0.9788, 0.4526], ["Ga", 0.762, 0.2817, 0.4474], ["Al", 0.4603, 0.4636, 0.4596], ["Ga", 0.7622, 0.7483, 0.4495], ["As", 0.1185, 0.3777, 0.4045], ["As", 0.3812, 0.1261, 0.4062], ["As", 0.114, 0.8882, 0.4074], ["As", 0.3763, 0.6248, 0.412], ["As", 0.6132, 0.3862, 0.4067], ["As", 0.8717, 0.1248, 0.4082], ["As", 0.6186, 0.8638, 0.4068], ["As", 0.8721, 0.619, 0.4013], ["Al", 0.997, 0.2456, 0.3604], ["Ga", 0.248, 0.9991, 0.3613], ["Al", 0.0045, 0.7519, 0.3609], ["Ga", 0.2504, 0.5053, 0.3616], ["Al", 0.5025, 0.251, 0.3603], ["Ga", 0.7453, 0.9974, 0.362], ["Al", 0.4977, 0.7425, 0.3609], ["Ga", 0.7441, 0.4998, 0.3586], ["As", 0.1246, 0.125, 0.3148], ["As", 0.3754, 0.375, 0.3148], ["As", 0.1246, 0.625, 0.3148], ["As", 0.3754, 0.875, 0.3148], ["As", 0.6246, 0.125, 0.3148], ["As", 0.8754, 0.375, 0.3148], ["As", 0.6246, 0.625, 0.3148], ["As", 0.8754, 0.875, 0.3148], ["Al", 0.0, 0.0, 0.2699], ["Ga", 0.25, 0.25, 0.2699], ["Al", 0.0, 0.5, 0.2699], ["Ga", 0.25, 0.75, 0.2699], ["Al", 0.5, 0.0, 0.2699], ["Ga", 0.75, 0.25, 0.2699], ["Al", 0.5, 0.5, 0.2699], ["Ga", 0.75, 0.75, 0.2699], ["As", 0.1246, 0.375, 0.2249], ["As", 0.3754, 0.125, 0.2249], ["As", 0.1246, 0.875, 0.2249], ["As", 0.3754, 0.625, 0.2249], ["As", 0.6246, 0.375, 0.2249], ["As", 0.8754, 0.125, 0.2249], ["As", 0.6246, 0.875, 0.2249], ["As", 0.8754, 0.625, 0.2249], ["Al", 0.0, 0.25, 0.1799], ["Ga", 0.25, 0.0, 0.1799], ["Al", 0.0, 0.75, 0.1799], ["Ga", 0.25, 0.5, 0.1799], ["Al", 0.5, 0.25, 0.1799], ["Ga", 0.75, 0.0, 0.1799], ["Al", 0.5, 0.75, 0.1799], ["Ga", 0.75, 0.5, 0.1799], ["As", 0.1246, 0.125, 0.1349], ["As", 0.3754, 0.375, 0.1349], ["As", 0.1246, 0.625, 0.1349], ["As", 0.3754, 0.875, 0.1349], ["As", 0.6246, 0.125, 0.1349], ["As", 0.8754, 0.375, 0.1349], ["As", 0.6246, 0.625, 0.1349], ["As", 0.8754, 0.875, 0.1349], ["Al", 0.0045, 0.9967, 0.0893], ["Ga", 0.2568, 0.2472, 0.0876], ["Al", 0.0003, 0.5012, 0.089], ["Ga", 0.2494, 0.7501, 0.087], ["Al", 0.4949, 0.0016, 0.0896], ["Ga", 0.7443, 0.2586, 0.0911], ["Al", 0.4993, 0.4963, 0.0871], ["Ga", 0.7539, 0.7479, 0.0916], ["As", 0.1258, 0.3753, 0.0437], ["As", 0.3872, 0.127, 0.0381], ["As", 0.118, 0.8678, 0.0393], ["As", 0.3761, 0.626, 0.0398], ["As", 0.6157, 0.3627, 0.0411], ["As", 0.8851, 0.1407, 0.0511], ["As", 0.6184, 0.8643, 0.0501], ["As", 0.8877, 0.6383, 0.0427], ["Al", 0.0168, 0.235, 0.0], ["Ga", 0.2411, 0.0053, 0.9993], ["Al", 0.0178, 0.7319, 0.9865], ["Ga", 0.2338, 0.5098, 0.997], ["Al", 0.5399, 0.1738, 0.9773], ["Ga", 0.7564, 0.0, 0.0205], ["Al", 0.5306, 0.7294, 0.9974], ["Ga", 0.7418, 0.5162, 0.0117], ["O", 0.7742, 0.8317, 0.8927], ["In", 0.1637, 0.8754, 0.8951], ["O", 0.2519, 0.8703, 0.5648], ["In", 0.2212, 0.9611, 0.7517], ["O", 0.6307, 0.8786, 0.7997], ["O", 0.0837, 0.3764, 0.5379], ["O", 0.2775, 0.9311, 0.9458], ["O", 0.4801, 0.5965, 0.6948], ["O", 0.678, 0.1109, 0.6466], ["O", 0.4544, 0.7144, 0.5196], ["Ta", 0.273, 0.2786, 0.7067], ["In", 0.5867, 0.4899, 0.7353], ["In", 0.1114, 0.1252, 0.6162], ["O", 0.7594, 0.6015, 0.8664], ["O", 0.2094, 0.678, 0.6487], ["O", 0.4538, 0.2512, 0.8446], ["O", 0.8892, 0.9922, 0.8003], ["O", 0.586, 0.0825, 0.7269], ["O", 0.5117, 0.8231, 0.8674], ["O", 0.8341, 0.2964, 0.6493], ["In", 0.6032, 0.3645, 0.5482], ["In", 0.4381, 0.9859, 0.698], ["In", 0.728, 0.9701, 0.8409], ["In", 0.8803, 0.4032, 0.9064], ["O", 0.5386, 0.086, 0.5629], ["O", 0.6433, 0.3204, 0.7574], ["O", 0.3872, 0.2491, 0.6583], ["O", 0.1426, 0.0593, 0.8061], ["In", 0.0558, 0.4841, 0.7571], ["In", 0.9749, 0.9225, 0.6786], ["O", 0.2787, 0.8357, 0.7965], ["O", 0.7478, 0.6735, 0.4999], ["In", 0.5176, 0.1914, 0.7802], ["O", 0.5995, 0.0185, 0.4861], ["O", 0.4222, 0.3367, 0.5751], ["O", 0.7465, 0.4841, 0.5601], ["In", 0.5719, 0.646, 0.8551], ["In", 0.6624, 0.8964, 0.7328], ["Ta", 0.9699, 0.2863, 0.6913], ["Ta", 0.8965, 0.7258, 0.8809], ["O", 0.1223, 0.6181, 0.9739], ["O", 0.4147, 0.9963, 0.6321], ["O", 0.6317, 0.5313, 0.8034], ["O", 0.8503, 0.9157, 0.9837], ["O", 0.4085, 0.0397, 0.794], ["O", 0.855, 0.946, 0.6299], ["O", 0.619, 0.3935, 0.6741], ["In", 0.0208, 0.763, 0.5044], ["Ta", 0.8233, 0.1195, 0.6144], ["In", 0.7998, 0.2792, 0.8016], ["Ta", 0.6863, 0.1055, 0.5252], ["O", 0.9855, 0.7659, 0.9324], ["In", 0.6848, 0.2286, 0.6982], ["O", 0.0625, 0.8972, 0.7348], ["O", 0.4957, 0.5141, 0.8914], ["O", 0.7487, 0.6344, 0.6484], ["O", 0.965, 0.2288, 0.8306], ["In", 0.3582, 0.3907, 0.882], ["O", 0.3412, 0.9591, 0.8676], ["O", 0.2322, 0.4942, 0.8507], ["In", 0.2642, 0.6524, 0.8185], ["In", 0.2988, 0.1217, 0.8384], ["O", 0.2842, 0.0999, 0.7128], ["O", 0.2514, 0.5678, 0.5655], ["O", 0.0039, 0.5802, 0.4896], ["O", 0.8531, 0.0999, 0.5013], ["O", 0.0137, 0.8189, 0.8505], ["O", 0.9879, 0.2906, 0.9462], ["O", 0.4067, 0.744, 0.6057], ["O", 0.8565, 0.0587, 0.88], ["O", 0.8321, 0.8398, 0.7225], ["In", 0.0711, 0.6161, 0.6173], ["O", 0.4979, 0.8215, 0.9544], ["In", 0.4029, 0.1596, 0.599], ["O", 0.4816, 0.8614, 0.7481], ["O", 0.9638, 0.1619, 0.5791], ["O", 0.6746, 0.0948, 0.9787], ["O", 0.8913, 0.4459, 0.798], ["O", 0.2987, 0.4416, 0.6855], ["In", 0.9996, 0.2257, 0.5156], ["O", 0.1249, 0.2558, 0.6622], ["O", 0.241, 0.1355, 0.5692], ["O", 0.6734, 0.1453, 0.8176], ["In", 0.6149, 0.6371, 0.5393], ["O", 0.3024, 0.8448, 0.7], ["O", 0.0908, 0.0431, 0.889], ["O", 0.4497, 0.0809, 0.945], ["O", 0.0513, 0.9527, 0.5074], ["O", 0.6083, 0.0219, 0.8931], ["O", 0.2307, 0.7155, 0.8813], ["O", 0.8335, 0.7389, 0.8173], ["O", 0.9499, 0.4877, 0.6078], ["In", 0.6107, 0.2097, 0.8794], ["O", 0.1603, 0.168, 0.4862], ["O", 0.3758, 0.2913, 0.7525], ["Ta", 0.7935, 0.5811, 0.7997], ["In", 0.2994, 0.6443, 0.7046], ["In", 0.2234, 0.0071, 0.5176], ["In", 0.8684, 0.6506, 0.6999], ["In", 0.6032, 0.464, 0.9396], ["O", 0.7519, 0.0093, 0.5708], ["O", 0.3396, 0.3707, 0.4776], ["O", 0.7352, 0.5985, 0.7411], ["O", 0.2399, 0.2487, 0.879], ["O", 0.893, 0.3628, 0.4765], ["O", 0.2092, 0.7328, 0.5004], ["O", 0.3498, 0.9228, 0.4748], ["O", 0.9409, 0.1202, 0.6652], ["Ta", 0.4476, 0.865, 0.8082], ["In", 0.1532, 0.5675, 0.9085], ["O", 0.2641, 0.4459, 0.9415], ["O", 0.6168, 0.6074, 0.9825], ["O", 0.9532, 0.6389, 0.7614], ["O", 0.5473, 0.2889, 0.9371], ["O", 0.8834, 0.8483, 0.4682], ["Ta", 0.3214, 0.7174, 0.5511], ["In", 0.9529, 0.8262, 0.7783], ["O", 0.2066, 0.5918, 0.7588], ["O", 0.729, 0.2296, 0.5734], ["O", 0.1231, 0.9616, 0.6411], ["O", 0.1284, 0.13, 0.9841], ["O", 0.9662, 0.7385, 0.6544], ["O", 0.7519, 0.3284, 0.8687], ["In", 0.2706, 0.858, 0.6337], ["In", 0.5628, 0.6909, 0.6417], ["In", 0.2655, 0.397, 0.539], ["O", 0.9732, 0.5585, 0.8887], ["O", 0.5545, 0.5303, 0.6036], ["In", 0.7628, 0.4587, 0.627], ["O", 0.8661, 0.2384, 0.7357], ["In", 0.927, 0.5028, 0.542], ["O", 0.6534, 0.7794, 0.5871], ["In", 0.8339, 0.7755, 0.6045], ["In", 0.1327, 0.1943, 0.9241], ["Ta", 0.9922, 0.0731, 0.8382], ["O", 0.5344, 0.4893, 0.507], ["In", 0.5938, 0.9544, 0.6094], ["O", 0.5898, 0.864, 0.6699], ["In", 0.4461, 0.4263, 0.6427], ["Ta", 0.448, 0.9378, 0.9167], ["O", 0.1151, 0.3179, 0.7358], ["O", 0.7779, 0.4547, 0.9566], ["In", 0.772, 0.9857, 0.9329], ["O", 0.6612, 0.255, 0.4961], ["O", 0.9538, 0.4569, 0.6979], ["O", 0.4436, 0.6868, 0.8082], ["O", 0.9683, 0.703, 0.5657]]}, "definitions": "The barrier for holes is the channel's valence edge less the insulator's, and that for electrons is the insulator's conduction edge less the channel's. By our own rule, the glass's valence edge passes over one filled level for every 20 anions, which in oxides usually puts it 0.2 to 0.7 eV under the highest, and with nitrogen can put it further. Its conduction edge passes over up to as many empty levels that are spread over fewer than ten atoms.", "notes_on_the_results": {"why_null": "Most of this design's stacks have no gap, so charge can cross their interfaces and pin the line-up. The mean barriers are left null, as are those of each stack with no gap."}, "run_times": ["r²SCAN and HSE06 on the channel's crystal in our DFT code (8 atoms): 41 s on 16 vCPUs (AMD EPYC).", "melt, quench and vibrations of the glass with PET-MAD, 6 runs (108 atoms): 2,632 to 2,988 s each on 4 vCPUs (AMD EPYC).", "r²SCAN relaxation of the glass in our DFT code, 6 runs (108 atoms): 119 to 1,068 s each on 16 vCPUs (AMD EPYC, Intel Xeon).", "levels of the glass in our DFT code, once with HSE06 and twice with dielectric-dependent PBE0, 6 runs (108 atoms): 270 to 510 s each on 16 vCPUs (AMD EPYC, Intel Xeon).", "melt and quench of the insulator on the channel with PET-MAD, 10 runs (235 atoms): 576 to 1,310 s each on 16 vCPUs (AMD EPYC, Intel Xeon).", "r²SCAN relaxation of the stack in our DFT code, 10 runs (235 atoms): 218 to 436 s each on 16 vCPUs (AMD EPYC, Intel Xeon)."]}